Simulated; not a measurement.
{"formula": "SrMg2VF8", "space_group": "Cmmm", "property": "electric field gradients and quadrupole couplings", "method": {"name": "r²SCAN+U (U = 1 eV on V)", "program": "dft", "known_error": "In our tests on 74 crystals, none a known magnet or with a U, 83 quadrupole couplings lay typically 10% from the measured ones, but small ones can be far off, and in four salts with nearly degenerate d orbitals Fe's Mössbauer splittings were mostly 1.6 to 3 times too large."}, "notes": ["The gradients are for atoms at rest. Vzz is the tensor's principal value of largest size. A coupling is the size of eQVzz/h, for the isotope's tabulated quadrupole moment Q (Stone, IAEA, INDC(NDS)-0833, 2021). A site's number counts its element's sites in the structure's order.", "The gradients are those of the magnetic state, whose order, uneven filling of the orbitals or slight distortion can give a site a gradient or an asymmetry that the structure's symmetry forbids. Where it makes a site's atoms differ, the largest is given. An NQR line leaves out the hyperfine field of that order, which would split it.", "The remaining notes are on the crystal's structure and ground state.", "In our tests on five chlorides and bromides, the gap in r²SCAN with a U was up to 1.5 eV too narrow. We have tested no fluoride, whose gap may be several eV too narrow.", "r²SCAN+U can choose the wrong magnetic order, or give one to a crystal that really has none."], "caution": "Some of these results are doubtful; see the notes after them.", "values": {"sites": {"Sr": {"Vzz_1e21_V_per_m2": 4.21, "asymmetry": 0.2, "isotope": "87Sr", "quadrupole_coupling_size_MHz": 31.1, "highest_NQR_line_MHz": 5.16}, "Mg": {"Vzz_1e21_V_per_m2": 1.48, "asymmetry": 0.81, "isotope": "25Mg", "quadrupole_coupling_size_MHz": 7.1, "highest_NQR_line_MHz": 1.94}, "V": {"Vzz_1e21_V_per_m2": -1.39, "asymmetry": 0.66, "Vzz_axis": "along a", "isotope": "51V", "quadrupole_coupling_size_MHz": 1.74, "highest_NQR_line_MHz": 0.356}, "F1": {"Vzz_1e21_V_per_m2": 4.44, "asymmetry": 0.01}, "F2": {"Vzz_1e21_V_per_m2": -6.84, "asymmetry": 0.5}, "F3": {"Vzz_1e21_V_per_m2": 6.14, "asymmetry": 0.25}}}, "structure": {"cell": {"a": 6.919, "b": 7.05, "c": 6.487}, "sites": [["Sr", "2a", 0, 0, 0], ["Mg", "4l", 0, 0.5, 0.2615], ["V", "2d", 0, 0, 0.5], ["F", "4i", 0, 0.3318, 0], ["F", "4j", 0, 0.3058, 0.5], ["F", "8o", 0.2186, 0, 0.28]], "relaxed_in": "r²SCAN+U (U = 1 eV on V)", "starting_structure": "a calculated one from the Alexandria database"}, "ground_state": {"method": "r²SCAN+U", "program": "dft", "energy_above_hull_meV_per_atom": 86, "magnetic_order": "ferromagnetic", "kind_of_order_is_decided_in_this_method": false}, "notes_on_the_results": {"notes": ["By Löwdin's projections, V's d orbitals hold 3.46 electrons, and dxy + dx²−y² − (dxz + dyz)/2 − dz² is +0.07, with z along the axis of Vzz. These counts move charge from anions to cations, so they compare only between sites with like neighbours, and to about 0.03 electron. A positive imbalance makes Vzz more positive, but uneven p orbitals, which aren't counted, often outweigh it.", "Where the asymmetry is near 1, Vzz's sign and axis say little.", "The remaining notes are on the crystal's structure and ground state.", "The magnetic order is undecided, since the lowest states are too close to rank with confidence.", "The gap depends on the order: in r²SCAN+U and on the same k-points, another state, with opposed spins and no net moment, has a gap that is 0.09 eV wider."]}, "run_times": {"this_property": ["r²SCAN+U single point with electric field gradients (12 atoms, 256 k-points, spin-polarised): 29 s on 4 vCPUs (AMD EPYC).", "r²SCAN+U single point (12 atoms, 256 k-points, spin-polarised): 39 s on 4 vCPUs (AMD EPYC).", "Together these used 4.5 vCPU-minutes."]}}